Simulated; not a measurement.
{"material": "amorphous Si₁₄As₉Te₇₁S₆", "family": "selector and phase-change alloys", "design": {"base": "Te", "second": "S", "second_percent": 6, "third": "As", "third_percent": 9, "fourth": "Si", "fourth_percent": 14}, "nominal_atomic_percent": {"As": 9.0, "S": 6.0, "Si": 14.0, "Te": 71.0}, "method": "One cell of this glass, which learned potentials quenched from the melt and DFT then relaxed. One cell's values scatter about the glass's. The melts were cooled under a load, which was chosen to bring six trial glasses near their measured densities. So fast a quench leaves more disorder than a real glass has, and the composition may really crystallise or unmix. VASP then calculated the cells in r²SCAN+rVV10 at one k-point, without spin. A learned potential proposes how the ions follow a strain or a field, and directions in which it slides are pinned. That can leave one cell's modulus a fifth too high. The moduli are Voigt's averages, an upper bound. Neighbours are counted within 0.4 Å of the sum of their covalent radii but not across four-membered rings, and their means are over the atoms. The mean bond length averages each kind of bond's median. The formation energy is from the elements' crystals and molecules, with no correction. The electrons' responses are plain r²SCAN's. The spectrum is of independent electrons on a finer mesh, with the empty bands raised by HSE06's shift. Tauc's line is fitted where α is 100,000 to 400,000 per cm. The index is at 1550 nm, from that spectrum alone. The index leaves out the defects' absorption, below the Tauc gap or under 0.25 eV in r²SCAN. A nearly gapless cell's index can be a fifth from the others'.", "check_against_measurements": {"summary": "Against measurements on chalcogenide films and glasses, this method's mean error, and its root-mean-square error in a change, were: density 3% low and 4% (32 cases, and 1 with no value); Young's modulus 14% low and 20% (32 cases); index 7% high and 11% (18 cases); dielectric constant κ 4% high and 24% (8 cases, and 2 with no value); Tauc gap 22% low and 29% (27 cases). Over amorphous materials of all sorts, they were 1% high and 2% for 50 bond lengths, and 1% high and 13% for 53 coordination numbers. Between like materials the Tauc gap did no better than predicting no change. There were too few cases to judge dielectric constant κ. No formation energy or thermal conductivity was compared.", "properties": {"density": {"bar": "met", "least_change_taken_as_resolved": "10%"}, "Young's modulus": {"bar": "missed, with an error in a change of 20%, against a bar of 13% and 44% for predicting no change", "least_change_taken_as_resolved": "22%"}, "refractive index": {"bar": "missed, with an error in a change of 11%, against a bar of 3.5% and 22% for predicting no change", "least_change_taken_as_resolved": "13%"}, "mean bond length": {"bar": "missed, with an error in a change of 2.7% among films, against a bar of 2% and 22% for predicting no change", "least_change_taken_as_resolved": "4%"}, "mean coordination number": {"bar": "missed, with an error in a change of 13% (15% among films), against a bar of 10% and 69% for predicting no change", "least_change_taken_as_resolved": "17%"}}, "failed": {"Tauc gap, between like materials": "an error in a change of 29%, against a bar of 9% and 24% for predicting no change"}}, "atoms_in_the_cell": {"As": 10, "S": 6, "Si": 14, "Te": 72}, "density_g_per_cm3": 5.045, "youngs_modulus_gpa": 20.713, "mean_coordination": 2.549, "mean_bond_length_angstrom": 2.642, "formation_energy_ev_per_atom": 0.021, "bulk_modulus_gpa": 17.203, "shear_modulus_gpa": 7.971, "failures": [], "structure_from_the_learned_potential": {"cubic_cell_side_angstrom": 15.049, "positions_angstrom": {"As": [[4.433, 5.273, 4.357], [0.7, 7.038, 4.663], [9.527, 4.069, 2.852], [9.382, 12.925, 5.513], [6.375, 12.709, 8.159], [8.484, 11.689, 3.491], [2.334, 7.553, 12.538], [6.644, 11.894, 10.553], [13.235, 5.216, 1.355], [12.11, 6.852, 4.651]], "S": [[13.213, 8.948, 13.606], [1.966, 14.105, 14.048], [3.333, 11.037, 0.104], [5.125, 14.129, 0.413], [14.997, 11.357, 0.152], [10.135, 15.046, 2.468]], "Si": [[0.04, 13.065, 13.903], [11.752, 13.619, 2.751], [5.756, 5.877, 12.472], [9.075, 14.963, 4.348], [6.462, 2.325, 2.988], [13.97, 5.778, 5.66], [5.826, 14.241, 13.433], [14.88, 9.023, 5.665], [10.45, 9.412, 10.27], [3.218, 13.138, 0.428], [4.759, 10.43, 1.597], [13.364, 7.824, 11.781], [0.169, 9.661, 13.903], [7.367, 8.55, 14.914]], "Te": [[2.496, 2.46, 8.304], [0.289, 6.257, 11.497], [13.926, 14.756, 2.189], [11.579, 6.103, 11.732], [2.462, 3.884, 5.501], [14.748, 11.949, 8.04], [3.619, 2.581, 12.79], [9.395, 10.824, 8.447], [12.416, 8.914, 6.235], [8.022, 4.907, 12.565], [0.192, 10.683, 3.818], [14.129, 6.057, 8.136], [1.525, 10.039, 11.833], [1.184, 9.422, 7.783], [4.211, 4.906, 14.244], [11.97, 3.114, 2.301], [4.512, 11.743, 3.761], [14.289, 8.186, 2.603], [13.197, 14.605, 14.526], [6.193, 1.564, 12.716], [6.728, 4.063, 4.829], [14.012, 3.015, 8.245], [10.005, 1.785, 5.743], [4.183, 2.585, 1.932], [0.03, 0.158, 5.478], [4.677, 7.101, 6.243], [9.684, 8.141, 14.075], [7.982, 2.825, 1.059], [1.28, 12.716, 5.96], [11.092, 2.349, 11.249], [6.836, 10.24, 4.821], [11.929, 12.864, 5.127], [8.5, 14.488, 10.823], [7.023, 10.93, 0.553], [0.467, 4.161, 2.073], [12.932, 0.092, 11.134], [8.561, 7.503, 5.308], [2.109, 6.553, 7.434], [9.778, 10.464, 12.484], [4.55, 12.785, 11.846], [12.954, 9.449, 9.886], [8.243, 3.502, 9.983], [8.324, 13.837, 13.564], [13.593, 0.124, 7.861], [5.167, 9.62, 10.013], [10.36, 9.969, 2.945], [9.535, 7.13, 9.789], [5.631, 8.357, 13.055], [7.8, 8.509, 7.851], [2.381, 13.528, 2.724], [2.87, 1.457, 4.073], [11.356, 11.73, 1.081], [5.214, 1.863, 7.859], [11.128, 2.639, 14.018], [14.744, 12.683, 11.488], [2.12, 0.504, 10.375], [6.588, 0.005, 4.011], [10.782, 13.03, 10.36], [9.952, 6.382, 1.774], [4.295, 14.251, 7.958], [4.423, 5.608, 10.331], [0.071, 2.086, 11.413], [13.591, 3.273, 5.442], [4.256, 8.011, 1.971], [1.349, 7.75, 15.023], [8.349, 1.24, 7.894], [13.425, 4.247, 13.702], [0.61, 2.8, 14.603], [4.47, 10.938, 7.65], [6.953, 6.985, 1.788], [10.353, 5.523, 6.109], [6.411, 5.144, 8.475]]}}, "structure_relaxed_by_dft": {"cubic_cell_side_angstrom": 15.13, "positions_angstrom": {"As": [[4.6, 5.395, 4.351], [0.695, 7.085, 4.622], [9.512, 4.148, 3.221], [9.328, 12.954, 5.585], [6.498, 12.781, 8.216], [8.423, 11.719, 3.567], [2.5, 7.76, 12.598], [6.476, 11.819, 10.6], [13.372, 5.336, 1.356], [12.08, 6.756, 4.723]], "S": [[13.533, 8.696, 13.808], [1.916, 14.259, 14.156], [3.294, 11.166, 15.059], [5.115, 14.181, 0.428], [14.937, 11.527, 0.075], [10.072, 15.101, 2.516]], "Si": [[0.007, 13.233, 13.909], [11.706, 13.7, 2.744], [5.771, 5.942, 12.44], [9.063, 15.0, 4.417], [6.502, 2.346, 3.074], [14.065, 5.766, 5.599], [5.935, 14.301, 13.573], [14.929, 9.054, 5.639], [10.66, 9.374, 10.403], [3.196, 13.243, 0.408], [4.647, 10.441, 1.415], [13.61, 7.759, 11.85], [0.211, 9.87, 13.939], [7.474, 8.516, 14.787]], "Te": [[2.512, 2.575, 8.335], [0.551, 6.315, 11.582], [13.84, 14.936, 2.174], [11.89, 5.974, 11.684], [2.582, 4.006, 5.385], [14.527, 11.984, 7.999], [3.921, 2.588, 12.887], [9.572, 10.74, 8.549], [12.473, 8.875, 6.25], [8.003, 4.898, 12.648], [0.144, 10.703, 3.772], [14.211, 6.015, 8.097], [1.615, 10.196, 11.888], [1.201, 9.471, 7.735], [4.198, 5.021, 14.234], [11.97, 3.345, 2.346], [4.481, 11.663, 3.641], [14.286, 8.281, 2.544], [13.203, 14.754, 14.594], [6.49, 1.583, 13.132], [6.846, 4.095, 4.904], [14.004, 3.031, 8.174], [10.004, 1.728, 5.813], [4.283, 2.629, 1.917], [0.346, 0.127, 5.683], [4.702, 7.188, 6.289], [9.921, 8.291, 14.295], [8.14, 2.934, 1.254], [1.235, 12.557, 6.113], [10.897, 2.199, 11.628], [6.814, 10.025, 4.716], [11.89, 12.927, 5.133], [8.542, 14.423, 10.889], [7.011, 10.804, 0.591], [0.545, 4.413, 2.077], [12.903, 0.159, 11.219], [8.647, 7.588, 5.497], [2.017, 6.648, 7.378], [10.041, 10.503, 12.599], [4.572, 13.143, 11.798], [13.17, 9.419, 10.016], [8.151, 3.443, 10.096], [8.399, 13.716, 13.657], [13.695, 0.03, 7.727], [4.783, 9.824, 9.87], [10.434, 10.141, 3.093], [9.708, 7.092, 10.005], [5.891, 8.455, 12.815], [7.885, 8.506, 8.09], [2.39, 13.537, 2.736], [2.897, 1.521, 4.024], [11.298, 11.81, 1.077], [5.25, 1.814, 7.809], [11.165, 2.743, 14.404], [14.8, 12.878, 11.469], [2.069, 0.807, 10.477], [6.564, 0.024, 4.091], [10.903, 13.158, 10.358], [9.532, 6.693, 2.357], [4.371, 14.228, 7.872], [4.411, 5.523, 10.327], [0.005, 2.212, 11.613], [13.995, 3.202, 5.378], [3.916, 7.972, 1.561], [1.434, 7.896, 0.04], [8.271, 1.209, 7.961], [13.549, 4.187, 13.862], [0.688, 2.805, 14.758], [4.565, 11.118, 7.418], [6.879, 6.72, 1.37], [10.417, 5.477, 6.286], [6.511, 5.243, 8.557]]}}, "run_times": ["melt and quench on a learned NEP in LAMMPS, and an anneal on PET-MAD-S 1.6, 6 runs (97 to 102 atoms): 667 to 795 s each on 4 vCPUs (Intel Xeon).", "r²SCAN+rVV10 relaxation in VASP, 6 runs (97 to 102 atoms): 518 to 2,315 s each on 16 vCPUs (AMD EPYC, Intel Xeon).", "a step, with no result, 4 runs: 81 to 137 s each on 16 vCPUs (AMD EPYC, Intel Xeon).", "r²SCAN+rVV10 elastic constants in VASP, 6 runs (97 to 102 atoms): 1,099 to 2,087 s each on 16 vCPUs (AMD EPYC, Intel Xeon).", "HSE06 levels in VASP, 4 runs (97 to 102 atoms): 210 to 307 s each on 16 vCPUs (AMD EPYC, Intel Xeon).", "r²SCAN optical spectrum in VASP, 4 runs (97 to 102 atoms): 507 to 1,068 s each on 16 vCPUs (AMD EPYC, Intel Xeon)."]}